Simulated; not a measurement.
{"material": "amorphous Si₇₂Y₂₈ oxynitride with 10% N", "nominal_atomic_percent": {"N": 6.39, "O": 57.53, "Si": 25.98, "Y": 10.1}, "how_its_cells_were_made": "The learned potential PET-MAD-S 1.6 cooled 6 melts of about 99 atoms (starting temperature 3900 to 4400 K) at 86 to 97 K/ps, with its pressure corrected to DFT's, to 45% of their starting temperature, and then to 300 K in a few ps. VASP, in r²SCAN+rVV10 without spin, then relaxed each glass's atoms and volume at 0 K. Springs kept the hot anions from pairing. So fast a quench leaves more disorder than a real glass has, and the composition may really crystallise or unmix.", "cell": "Number 4 of 6. One cell's values scatter about the glass's.", "atoms_in_the_cell": {"N": 6, "O": 58, "Si": 26, "Y": 10}, "structure": {"method": "A learned potential's quench, last relaxed in r²SCAN+rVV10 by our DFT code.", "cubic_cell_side_angstrom": 11.011, "positions_angstrom": {"N": [[7.46, 3.66, 3.79], [2.02, 3.12, 6.25], [7.89, 10.26, 1.47], [9.0, 7.84, 0.91], [0.66, 2.17, 1.6], [6.16, 10.25, 8.31]], "O": [[2.28, 7.92, 0.67], [2.8, 2.8, 3.54], [3.02, 4.64, 0.86], [1.02, 9.29, 9.69], [10.68, 1.56, 6.25], [4.5, 0.93, 9.74], [5.52, 7.78, 7.83], [3.65, 8.49, 9.57], [9.59, 4.23, 10.15], [9.13, 3.51, 1.76], [8.57, 5.43, 8.03], [9.42, 9.39, 4.88], [4.42, 9.29, 2.93], [3.46, 6.22, 7.96], [2.87, 8.53, 7.15], [0.34, 3.0, 4.18], [4.22, 7.42, 4.99], [10.75, 5.72, 1.11], [7.2, 1.81, 1.88], [6.77, 9.09, 5.19], [2.65, 10.55, 0.05], [10.1, 10.3, 7.66], [0.97, 1.01, 8.47], [10.31, 4.1, 6.38], [10.73, 9.98, 1.58], [4.29, 1.19, 1.39], [7.03, 0.92, 10.38], [6.09, 0.31, 3.94], [9.57, 10.02, 10.37], [1.66, 0.54, 3.58], [7.51, 8.27, 9.69], [7.72, 5.93, 10.58], [7.71, 3.37, 6.71], [2.04, 8.36, 3.74], [9.64, 1.19, 3.13], [4.35, 1.98, 5.42], [8.11, 8.64, 7.3], [10.73, 6.58, 9.6], [1.03, 4.3, 10.22], [3.81, 6.15, 2.85], [7.19, 3.64, 9.3], [3.56, 0.1, 7.37], [2.47, 2.09, 10.6], [6.3, 7.6, 1.11], [8.35, 5.65, 5.46], [10.81, 7.45, 2.94], [3.38, 3.9, 9.27], [6.01, 1.76, 7.94], [7.86, 0.17, 6.11], [8.53, 6.05, 2.86], [6.48, 4.26, 1.28], [3.61, 9.97, 5.16], [1.22, 10.45, 6.24], [9.38, 1.33, 0.49], [4.04, 4.66, 5.01], [5.12, 5.76, 9.89], [6.17, 6.07, 3.97], [5.27, 4.25, 7.61]], "Si": [[8.24, 4.84, 9.54], [3.29, 3.2, 5.1], [0.16, 0.33, 7.21], [8.8, 4.64, 6.63], [3.57, 8.64, 4.13], [9.72, 6.73, 2.0], [7.64, 5.3, 4.03], [4.57, 5.99, 4.27], [2.46, 3.77, 10.68], [3.91, 7.77, 8.14], [6.02, 0.6, 9.19], [3.56, 0.91, 0.05], [8.18, 9.57, 5.88], [7.54, 7.44, 0.1], [2.73, 10.02, 6.57], [2.38, 8.96, 10.49], [0.38, 2.99, 5.81], [1.29, 2.09, 3.16], [10.01, 2.14, 1.84], [7.82, 0.77, 0.78], [6.77, 8.73, 8.3], [7.52, 3.42, 2.11], [4.37, 5.09, 8.7], [6.56, 3.28, 7.86], [10.79, 5.28, 10.49], [9.31, 9.54, 0.9]], "Y": [[1.74, 6.62, 2.18], [4.01, 0.7, 3.41], [0.2, 9.73, 3.69], [6.58, 9.19, 2.99], [5.04, 5.72, 1.0], [2.88, 2.01, 8.05], [7.95, 1.51, 4.34], [0.35, 0.34, 10.71], [5.62, 0.05, 6.17], [10.02, 8.53, 8.9]]}}, "density": {"method": "The volume that VASP's r²SCAN+rVV10 gave after the learned potential's quench.", "known_error": "It was 4% from the measured density (root mean square) in 45 oxide glasses and dense films.", "g_per_cm3": 3.27}, "thermal_conductivity": {"method": "Calculated by the harmonic theory of Allen and Feldman, in r²SCAN+rVV10 without spin, by our plane-wave PAW DFT code. That relaxed the cell's atoms again at its volume, to 0.003 eV/Å, and found its force constants by perturbation theory, at 500 eV and Γ. They were interpolated to 4×4×4 wavevectors, with the long-ranged forces of the Born charges. A mode's diffusivity sums its couplings to the others by the heat flux, and we gave that sum's delta function a Gaussian's standard deviation of 1.4 meV, which is four spacings of the lower half of the modes. The modes have Bose–Einstein statistics, and the structure is frozen at every temperature. Anharmonicity, the long free paths of sound waves, any electrons' heat and a film's interfaces are left out.", "known_error": "It usually reads low, and it failed its check on films. For about 55 bulk oxide glasses at room temperature, it gave a median 0.8 of the measured value, and 0.65 to 1.1 for eight in ten. About a quarter of those were measured as diffusivities, which we multiplied by our own heat capacities. For 19 oxide and nitride films the median was 0.8 too, but that range was 0.5 to 1.6, and it predicted the changes between one laboratory's films no better than assuming none. In–Zn and In–Ga–Zn oxides read 0.45 to 0.75, and no oxide of Hf or Zr could be checked. Other temperatures are nearly unchecked, and the cold values can be much lower still, as Si₃N₄'s was at 100 K.", "at_300_k_w_per_m_k": 0.839, "along_x_y_and_z_at_300_k_w_per_m_k": [0.954, 0.837, 0.727], "by_temperature_w_per_m_k": {"100 K": 0.421, "150 K": 0.585, "200 K": 0.698, "250 K": 0.779, "300 K": 0.839, "400 K": 0.921, "500 K": 0.972, "600 K": 1.0}}, "dielectric_response": {"method": "Perturbation theory in r²SCAN+rVV10 by our DFT code, on a shifted 2×2×2 mesh, with the ions' part from the harmonic modes at Γ. One soft mode can dominate that part in a cell.", "known_error": "These weren't themselves checked against measurements. In 356 oxide cells both constants were a median 2% above those of a method in VASP, whose static constant erred by about 25% against measured oxides. That one was 1.6 to 1.8 times too high for five of nine films with much La or Zr, and only 0.4 to 0.6 of the four highest measured constants, those of Nb₂O₅, SrTa₂O₆, LaLuO₃ and a bismuth borate.", "electronic_dielectric_constant": 2.83, "static_dielectric_constant": 7.79, "mean_born_charges_e": {"N": -2.15, "O": -1.85, "Si": 3.25, "Y": 3.57}}, "run_times": ["r²SCAN+rVV10 relaxation, perturbation theory with a field and Allen–Feldman sums in our DFT code (100 atoms): 388 s on 16 vCPUs (AMD EPYC)."]}